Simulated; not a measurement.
{"material": "amorphous La₀.₆Zn₀.₄O₁.₃ on GaN", "family": "amorphous insulators on GaN and silicon carbide", "design": {"channel": "GaN", "host": "La", "guest": "Zn", "share": 0.4, "nitrogen": 0}, "what": "one periodic stack of amorphous La₀.₆Zn₀.₄O₁.₃ and GaN(0001), with two interfaces", "formula": "Ga120La28Zn19H18N120O70", "method": "Quenched from the melt with the learned potential PET-MAD, and partly relaxed in r²SCAN with the channel's inner planes held. The barriers use this stack's line-up, HSE06 edges for the channel, and dielectric-dependent PBE0 edges for the vibrating glass. The channel is two mirrored halves, whose backs are capped with hydrogen and face each other across a gap.", "check_against_measurements": {"summary": "Barriers for holes were compared with 18 photoemission values from three groups, mostly of simple oxides on GaN. A change of insulator within one group's values was 0.63 eV off, against 1.03 eV for predicting no change, but among the metal oxides alone it was hardly better than predicting no change. Barriers for electrons failed the same check (1.6 eV off, no better than no change), and oxynitrides, the interface's own dipole and the other properties are unchecked.", "properties": {"barrier for holes": {"bar": "missed, with an error in a change of 0.63 eV, where 0.5 was allowed and predicting no change gives 1.03", "least_change_taken_as_resolved": "0.65 eV"}}, "failed": {"barrier for electrons": "an error in a change of 1.63 eV, against a bar of 0.50 and 1.60 for predicting no change"}}, "caveats": ["The hybrid's gaps of these glasses can miss those of real films by about 2 eV either way. Silica's is 9.9 eV against a measured 8.9 (Afanas'ev and Stesmans, 2000), and MgO's barriers on GaN are 2.3 eV for holes and 0.1 for electrons, against a measured 1.2 and 2.8 (Supardan and colleagues, 2019)."], "caution": "Some of these results are doubtful; see the notes after them.", "against_photoemission": "This very pair wasn't compared. In the check's La₂O₃ on GaN, the barrier for holes is 0.97 eV below one group's measured value. This design may miss by another amount.", "quench_ps": 14.1, "barriers_ev": {"electrons": 0.974, "holes": 0.42}, "r2scan_gap_at_one_k_point_ev": 2.095, "largest_force_left_ev_angstrom": 0.37, "structure_from_learned_potential": {"lattice_angstrom": [[9.567, 5.524, 0.0], [-9.567, 5.524, 0.0], [0.0, 0.0, 47.483]], "sites_fractional": [["Ga", 0.0009, 0.5043, 0.5924], ["Ga", 0.1671, 0.8357, 0.5899], ["Ga", 0.0027, 0.0034, 0.5906], ["Ga", 0.1714, 0.3363, 0.5927], ["Ga", 0.3323, 0.6658, 0.5899], ["Ga", 0.3356, 0.1725, 0.5897], ["Ga", 0.5046, 0.5016, 0.589], ["Ga", 0.6727, 0.8424, 0.5905], ["Ga", 0.5016, 0.0032, 0.5891], ["Ga", 0.6695, 0.3345, 0.5905], ["Ga", 0.8317, 0.6698, 0.5906], ["Ga", 0.8375, 0.1724, 0.5931], ["N", 0.1675, 0.6691, 0.5776], ["N", 0.3334, 0.0034, 0.5773], ["N", 0.1686, 0.1704, 0.5774], ["N", 0.3356, 0.5008, 0.5773], ["N", 0.5014, 0.8351, 0.5775], ["N", 0.5031, 0.3351, 0.5767], ["N", 0.668, 0.673, 0.577], ["N", 0.8375, 0.0066, 0.5778], ["N", 0.6706, 0.1685, 0.5774], ["N", 0.8345, 0.503, 0.5778], ["N", 0.0007, 0.8349, 0.5772], ["N", 0.0046, 0.3386, 0.579], ["Ga", 0.1663, 0.6665, 0.5362], ["Ga", 0.3331, 0.0004, 0.5359], ["Ga", 0.1667, 0.1675, 0.5362], ["Ga", 0.333, 0.4995, 0.5361], ["Ga", 0.5003, 0.8332, 0.5361], ["Ga", 0.5006, 0.3334, 0.5357], ["Ga", 0.6671, 0.6678, 0.5359], ["Ga", 0.8339, 0.0013, 0.5364], ["Ga", 0.668, 0.1672, 0.5362], ["Ga", 0.8338, 0.5005, 0.5365], ["Ga", 0.9999, 0.8334, 0.5361], ["Ga", 0.0007, 0.3339, 0.5372], ["N", 0.0, 0.5, 0.5227], ["N", 0.1667, 0.8333, 0.5227], ["N", 0.0, 0.0, 0.5227], ["N", 0.1667, 0.3333, 0.5227], ["N", 0.3333, 0.6667, 0.5227], ["N", 0.3333, 0.1667, 0.5227], ["N", 0.5, 0.5, 0.5227], ["N", 0.6667, 0.8333, 0.5227], ["N", 0.5, 0.0, 0.5227], ["N", 0.6667, 0.3333, 0.5227], ["N", 0.8333, 0.6667, 0.5227], ["N", 0.8333, 0.1667, 0.5227], ["Ga", 0.0, 0.5, 0.4815], ["Ga", 0.1667, 0.8333, 0.4815], ["Ga", 0.0, 0.0, 0.4815], ["Ga", 0.1667, 0.3333, 0.4815], ["Ga", 0.3333, 0.6667, 0.4815], ["Ga", 0.3333, 0.1667, 0.4815], ["Ga", 0.5, 0.5, 0.4815], ["Ga", 0.6667, 0.8333, 0.4815], ["Ga", 0.5, 0.0, 0.4815], ["Ga", 0.6667, 0.3333, 0.4815], ["Ga", 0.8333, 0.6667, 0.4815], ["Ga", 0.8333, 0.1667, 0.4815], ["N", 0.1667, 0.6667, 0.468], ["N", 0.3333, 1.0, 0.468], ["N", 0.1667, 0.1667, 0.468], ["N", 0.3333, 0.5, 0.468], ["N", 0.5, 0.8333, 0.468], ["N", 0.5, 0.3333, 0.468], ["N", 0.6667, 0.6667, 0.468], ["N", 0.8333, 1.0, 0.468], ["N", 0.6667, 0.1667, 0.468], ["N", 0.8333, 0.5, 0.468], ["N", 0.0, 0.8333, 0.468], ["N", 1.0, 0.3333, 0.468], ["Ga", 0.1667, 0.6667, 0.4268], ["Ga", 0.3333, 1.0, 0.4268], ["Ga", 0.1667, 0.1667, 0.4268], ["Ga", 0.3333, 0.5, 0.4268], ["Ga", 0.5, 0.8333, 0.4268], ["Ga", 0.5, 0.3333, 0.4268], ["Ga", 0.6667, 0.6667, 0.4268], ["Ga", 0.8333, 1.0, 0.4268], ["Ga", 0.6667, 0.1667, 0.4268], ["Ga", 0.8333, 0.5, 0.4268], ["Ga", 0.0, 0.8333, 0.4268], ["Ga", 1.0, 0.3333, 0.4268], ["N", 0.0, 0.5, 0.4133], ["N", 0.1667, 0.8333, 0.4133], ["N", 0.0, 0.0, 0.4133], ["N", 0.1667, 0.3333, 0.4133], ["N", 0.3333, 0.6667, 0.4133], ["N", 0.3333, 0.1667, 0.4133], ["N", 0.5, 0.5, 0.4133], ["N", 0.6667, 0.8333, 0.4133], ["N", 0.5, 0.0, 0.4133], ["N", 0.6667, 0.3333, 0.4133], ["N", 0.8333, 0.6667, 0.4133], ["N", 0.8333, 0.1667, 0.4133], ["Ga", 0.0, 0.5, 0.3721], ["Ga", 0.1667, 0.8333, 0.3721], ["Ga", 0.0, 0.0, 0.3721], ["Ga", 0.1667, 0.3333, 0.3721], ["Ga", 0.3333, 0.6667, 0.3721], ["Ga", 0.3333, 0.1667, 0.3721], ["Ga", 0.5, 0.5, 0.3721], ["Ga", 0.6667, 0.8333, 0.3721], ["Ga", 0.5, 0.0, 0.3721], ["Ga", 0.6667, 0.3333, 0.3721], ["Ga", 0.8333, 0.6667, 0.3721], ["Ga", 0.8333, 0.1667, 0.3721], ["N", 0.1667, 0.6667, 0.3586], ["N", 0.3333, 1.0, 0.3586], ["N", 0.1667, 0.1667, 0.3586], ["N", 0.3333, 0.5, 0.3586], ["N", 0.5, 0.8333, 0.3586], ["N", 0.5, 0.3333, 0.3586], ["N", 0.6667, 0.6667, 0.3586], ["N", 0.8333, 1.0, 0.3586], ["N", 0.6667, 0.1667, 0.3586], ["N", 0.8333, 0.5, 0.3586], ["N", 0.0, 0.8333, 0.3586], ["N", 1.0, 0.3333, 0.3586], ["H", 0.3333, 1.0, 0.3371], ["H", 0.1667, 0.1667, 0.3371], ["H", 0.3333, 0.5, 0.3371], ["H", 0.5, 0.8333, 0.3371], ["H", 0.6667, 0.6667, 0.3371], ["H", 0.6667, 0.1667, 0.3371], ["H", 0.8333, 0.5, 0.3371], ["H", 0.0, 0.8333, 0.3371], ["H", 1.0, 0.3333, 0.3371], ["Ga", 0.0038, 0.4977, 0.0007], ["Ga", 0.1637, 0.8282, 0.008], ["Ga", 0.0004, 0.9976, 0.9984], ["Ga", 0.1678, 0.3318, 0.0001], ["Ga", 0.3373, 0.6636, 0.9991], ["Ga", 0.3347, 0.1652, 0.0097], ["Ga", 0.4987, 0.4949, 0.9979], ["Ga", 0.6673, 0.8308, 0.9996], ["Ga", 0.4967, 0.9931, 0.9969], ["Ga", 0.6683, 0.3314, 0.0002], ["Ga", 0.8297, 0.6605, 0.9977], ["Ga", 0.8332, 0.1652, 0.999], ["N", 0.1713, 0.6656, 0.014], ["N", 0.3327, 0.9959, 0.0142], ["N", 0.1653, 0.1616, 0.0142], ["N", 0.3344, 0.4967, 0.0135], ["N", 0.5008, 0.8326, 0.0131], ["N", 0.5016, 0.3321, 0.0142], ["N", 0.6659, 0.6618, 0.0127], ["N", 0.8358, 0.9989, 0.0128], ["N", 0.6629, 0.1606, 0.0125], ["N", 0.8358, 0.4991, 0.0135], ["N", 0.9967, 0.8295, 0.0129], ["N", 0.0, 0.3294, 0.0137], ["Ga", 0.1675, 0.664, 0.0557], ["Ga", 0.3354, 0.9989, 0.0566], ["Ga", 0.1637, 0.1662, 0.0558], ["Ga", 0.3341, 0.4998, 0.0543], ["Ga", 0.5005, 0.8333, 0.0541], ["Ga", 0.5034, 0.3369, 0.0558], ["Ga", 0.6665, 0.6662, 0.0539], ["Ga", 0.833, 0.0, 0.0541], ["Ga", 0.6665, 0.1656, 0.0539], ["Ga", 0.834, 0.5006, 0.0544], ["Ga", 0.9967, 0.8327, 0.0551], ["Ga", 0.9994, 0.3322, 0.0546], ["N", 0.0, 0.5, 0.0682], ["N", 0.1667, 0.8333, 0.0682], ["N", 0.0, 0.0, 0.0682], ["N", 0.1667, 0.3333, 0.0682], ["N", 0.3333, 0.6667, 0.0682], ["N", 0.3333, 0.1667, 0.0682], ["N", 0.5, 0.5, 0.0682], ["N", 0.6667, 0.8333, 0.0682], ["N", 0.5, 0.0, 0.0682], ["N", 0.6667, 0.3333, 0.0682], ["N", 0.8333, 0.6667, 0.0682], ["N", 0.8333, 0.1667, 0.0682], ["Ga", 0.0, 0.5, 0.1094], ["Ga", 0.1667, 0.8333, 0.1094], ["Ga", 0.0, 0.0, 0.1094], ["Ga", 0.1667, 0.3333, 0.1094], ["Ga", 0.3333, 0.6667, 0.1094], ["Ga", 0.3333, 0.1667, 0.1094], ["Ga", 0.5, 0.5, 0.1094], ["Ga", 0.6667, 0.8333, 0.1094], ["Ga", 0.5, 0.0, 0.1094], ["Ga", 0.6667, 0.3333, 0.1094], ["Ga", 0.8333, 0.6667, 0.1094], ["Ga", 0.8333, 0.1667, 0.1094], ["N", 0.1667, 0.6667, 0.1229], ["N", 0.3333, 1.0, 0.1229], ["N", 0.1667, 0.1667, 0.1229], ["N", 0.3333, 0.5, 0.1229], ["N", 0.5, 0.8333, 0.1229], ["N", 0.5, 0.3333, 0.1229], ["N", 0.6667, 0.6667, 0.1229], ["N", 0.8333, 1.0, 0.1229], ["N", 0.6667, 0.1667, 0.1229], ["N", 0.8333, 0.5, 0.1229], ["N", 0.0, 0.8333, 0.1229], ["N", 1.0, 0.3333, 0.1229], ["Ga", 0.1667, 0.6667, 0.1641], ["Ga", 0.3333, 1.0, 0.1641], ["Ga", 0.1667, 0.1667, 0.1641], ["Ga", 0.3333, 0.5, 0.1641], ["Ga", 0.5, 0.8333, 0.1641], ["Ga", 0.5, 0.3333, 0.1641], ["Ga", 0.6667, 0.6667, 0.1641], ["Ga", 0.8333, 1.0, 0.1641], ["Ga", 0.6667, 0.1667, 0.1641], ["Ga", 0.8333, 0.5, 0.1641], ["Ga", 0.0, 0.8333, 0.1641], ["Ga", 1.0, 0.3333, 0.1641], ["N", 0.0, 0.5, 0.1776], ["N", 0.1667, 0.8333, 0.1776], ["N", 0.0, 0.0, 0.1776], ["N", 0.1667, 0.3333, 0.1776], ["N", 0.3333, 0.6667, 0.1776], ["N", 0.3333, 0.1667, 0.1776], ["N", 0.5, 0.5, 0.1776], ["N", 0.6667, 0.8333, 0.1776], ["N", 0.5, 0.0, 0.1776], ["N", 0.6667, 0.3333, 0.1776], ["N", 0.8333, 0.6667, 0.1776], ["N", 0.8333, 0.1667, 0.1776], ["Ga", 0.0, 0.5, 0.2188], ["Ga", 0.1667, 0.8333, 0.2188], ["Ga", 0.0, 0.0, 0.2188], ["Ga", 0.1667, 0.3333, 0.2188], ["Ga", 0.3333, 0.6667, 0.2188], ["Ga", 0.3333, 0.1667, 0.2188], ["Ga", 0.5, 0.5, 0.2188], ["Ga", 0.6667, 0.8333, 0.2188], ["Ga", 0.5, 0.0, 0.2188], ["Ga", 0.6667, 0.3333, 0.2188], ["Ga", 0.8333, 0.6667, 0.2188], ["Ga", 0.8333, 0.1667, 0.2188], ["N", 0.1667, 0.6667, 0.2323], ["N", 0.3333, 1.0, 0.2323], ["N", 0.1667, 0.1667, 0.2323], ["N", 0.3333, 0.5, 0.2323], ["N", 0.5, 0.8333, 0.2323], ["N", 0.5, 0.3333, 0.2323], ["N", 0.6667, 0.6667, 0.2323], ["N", 0.8333, 1.0, 0.2323], ["N", 0.6667, 0.1667, 0.2323], ["N", 0.8333, 0.5, 0.2323], ["N", 0.0, 0.8333, 0.2323], ["N", 1.0, 0.3333, 0.2323], ["H", 0.3333, 1.0, 0.2537], ["H", 0.1667, 0.1667, 0.2537], ["H", 0.3333, 0.5, 0.2537], ["H", 0.5, 0.8333, 0.2537], ["H", 0.6667, 0.6667, 0.2537], ["H", 0.6667, 0.1667, 0.2537], ["H", 0.8333, 0.5, 0.2537], ["H", 0.0, 0.8333, 0.2537], ["H", 1.0, 0.3333, 0.2537], ["Zn", 0.1147, 0.661, 0.8195], ["O", 0.3394, 0.1831, 0.63], ["O", 0.8147, 0.4426, 0.8412], ["La", 0.3607, 0.2111, 0.8099], ["O", 0.5164, 0.6583, 0.8367], ["La", 0.2475, 0.1778, 0.9368], ["Zn", 0.4527, 0.9724, 0.8607], ["O", 0.462, 0.2264, 0.9158], ["La", 0.6466, 0.8503, 0.8755], ["O", 0.3381, 0.0558, 0.854], ["O", 0.1829, 0.5432, 0.9044], ["O", 0.7972, 0.6509, 0.888], ["La", 0.747, 0.6053, 0.8412], ["O", 0.8302, 0.1626, 0.9596], ["La", 0.3495, 0.9857, 0.7113], ["O", 0.0255, 0.5074, 0.9626], ["La", 0.6175, 0.4793, 0.9161], ["O", 0.3467, 0.6609, 0.961], ["La", 0.9961, 0.5398, 0.8773], ["Zn", 0.4916, 0.1661, 0.645], ["La", 0.4461, 0.6962, 0.7069], ["O", 0.1706, 0.0063, 0.6848], ["O", 0.6715, 0.3445, 0.9622], ["O", 0.6559, 0.3229, 0.6291], ["O", 0.4577, 0.4245, 0.6842], ["O", 0.9611, 0.2867, 0.7526], ["O", 0.947, 0.2786, 0.8764], ["La", 0.8219, 0.7, 0.7435], ["O", 0.5731, 0.9567, 0.8313], ["O", 0.4973, 0.4836, 0.9595], ["O", 0.4563, 0.9863, 0.9594], ["O", 0.0107, 0.9965, 0.6292], ["O", 0.4889, 0.0013, 0.6284], ["Zn", 0.4229, 0.2212, 0.8764], ["La", 0.7448, 0.2077, 0.8466], ["La", 0.518, 0.6377, 0.7855], ["O", 0.5176, 0.5091, 0.6286], ["O", 0.9501, 0.9485, 0.7471], ["O", 0.8791, 0.19, 0.8105], ["La", 0.6351, 0.1615, 0.9312], ["O", 0.84, 0.1764, 0.6319], ["Zn", 0.1139, 0.1315, 0.6973], ["O", 0.3339, 0.0971, 0.754], ["O", 0.388, 0.7841, 0.8751], ["O", 0.1878, 0.3412, 0.6319], ["La", 0.681, 0.476, 0.6626], ["La", 0.4587, 0.3673, 0.7348], ["O", 0.3988, 0.8306, 0.7385], ["La", 0.3313, 0.4917, 0.8721], ["Zn", 0.5104, 0.6589, 0.9463], ["La", 0.6621, 0.0328, 0.6616], ["O", 0.0109, 0.996, 0.9597], ["O", 0.593, 0.2054, 0.8033], ["La", 0.0333, 0.127, 0.8704], ["La", 0.3068, 0.7643, 0.9226], ["O", 0.3061, 0.7803, 0.8004], ["O", 0.6827, 0.8729, 0.6936], ["La", 0.1854, 0.6553, 0.7573], ["Zn", 0.8296, 0.997, 0.9456], ["O", 0.4157, 0.8597, 0.6801], ["La", 0.8198, 0.0602, 0.7326], ["Zn", 0.9913, 0.6763, 0.645], ["O", 0.5235, 0.6436, 0.9059], ["Zn", 0.9626, 0.5636, 0.7042], ["Zn", 0.1571, 0.8919, 0.8704], ["La", 0.942, 0.8198, 0.9203], ["O", 0.8484, 0.3871, 0.6872], ["O", 0.2753, 0.5056, 0.7659], ["Zn", 0.351, 0.3591, 0.6496], ["O", 0.8249, 0.6744, 0.6295], ["O", 0.673, 0.83, 0.961], ["O", 0.2012, 0.2917, 0.9046], ["O", 0.8933, 0.6775, 0.6818], ["Zn", 0.1801, 0.0142, 0.6444], ["O", 0.5712, 0.6167, 0.7373], ["La", 0.5171, 0.9837, 0.7829], ["O", 0.176, 0.5267, 0.7058], ["O", 0.468, 0.4073, 0.7844], ["Zn", 0.5094, 0.6726, 0.6357], ["O", 0.8481, 0.9742, 0.9064], ["O", 0.0029, 0.5193, 0.6315], ["O", 0.1683, 0.3043, 0.9626], ["O", 0.6131, 0.06, 0.8871], ["O", 0.6747, 0.9059, 0.7722], ["O", 0.5239, 0.4132, 0.8673], ["O", 0.3375, 0.6637, 0.6295], ["O", 0.1895, 0.546, 0.8392], ["Zn", 0.148, 0.0828, 0.7556], ["Zn", 0.8585, 0.4947, 0.9487], ["La", 0.0418, 0.3504, 0.9299], ["La", 0.0269, 0.3604, 0.6607], ["O", 0.0421, 0.74, 0.8453], ["O", 0.8169, 0.4062, 0.9122], ["O", 0.1688, 0.8367, 0.6306], ["O", 0.0259, 0.6913, 0.7339], ["O", 0.2305, 0.2938, 0.8405], ["La", 0.115, 0.3561, 0.8036], ["La", 0.8724, 0.9637, 0.8004], ["La", 0.8656, 0.872, 0.6638], ["O", 0.8424, 0.6563, 0.959], ["O", 0.2055, 0.2482, 0.7284], ["O", 0.9456, 0.1258, 0.6866], ["O", 0.7071, 0.4343, 0.7369], ["O", 0.6606, 0.1417, 0.7419], ["O", 0.1328, 0.0161, 0.8973], ["La", 0.7959, 0.344, 0.7762], ["O", 0.1242, 0.1311, 0.7938], ["O", 0.111, 0.7594, 0.9056], ["Zn", 0.3273, 0.8208, 0.644], ["O", 0.6732, 0.8492, 0.6311], ["Zn", 0.3826, 0.7337, 0.8339], ["Zn", 0.6957, 0.2794, 0.713], ["Zn", 0.1395, 0.3808, 0.7334], ["O", 0.5397, 0.1715, 0.6853], ["O", 0.767, 0.7021, 0.7912], ["O", 0.848, 0.9113, 0.8468], ["O", 0.0145, 0.5212, 0.7908]]}, "structure_after_r2scan": {"lattice_angstrom": [[9.567, 5.524, 0.0], [-9.567, 5.524, 0.0], [0.0, 0.0, 47.483]], "sites_fractional": [["Ga", 0.0028, 0.5041, 0.5919], ["Ga", 0.1677, 0.8357, 0.5906], ["Ga", 0.0021, 0.0032, 0.5905], ["Ga", 0.1693, 0.3358, 0.5923], ["Ga", 0.3379, 0.6675, 0.5916], ["Ga", 0.3354, 0.1739, 0.5902], ["Ga", 0.5052, 0.5027, 0.59], ["Ga", 0.6725, 0.8407, 0.59], ["Ga", 0.5023, 0.0043, 0.5894], ["Ga", 0.67, 0.3359, 0.5905], ["Ga", 0.8324, 0.6691, 0.5911], ["Ga", 0.8355, 0.1708, 0.5922], ["N", 0.1717, 0.6703, 0.5781], ["N", 0.3333, 0.0042, 0.5776], ["N", 0.1684, 0.1706, 0.5773], ["N", 0.3362, 0.5014, 0.5777], ["N", 0.5025, 0.8366, 0.5773], ["N", 0.503, 0.3363, 0.5768], ["N", 0.6689, 0.6717, 0.577], ["N", 0.8376, 0.0062, 0.5772], ["N", 0.6697, 0.1696, 0.577], ["N", 0.8361, 0.5034, 0.5776], ["N", 0.0013, 0.8344, 0.5773], ["N", 0.0033, 0.3376, 0.5784], ["Ga", 0.1673, 0.6669, 0.5367], ["Ga", 0.3331, 0.0006, 0.5363], ["Ga", 0.1668, 0.1676, 0.5364], ["Ga", 0.3333, 0.4999, 0.5366], ["Ga", 0.5001, 0.8333, 0.5363], ["Ga", 0.5005, 0.3336, 0.536], ["Ga", 0.6671, 0.6674, 0.5361], ["Ga", 0.834, 0.0013, 0.5363], ["Ga", 0.6677, 0.1674, 0.5362], ["Ga", 0.8339, 0.5006, 0.5366], ["Ga", 1.0, 0.8333, 0.5364], ["Ga", 0.0006, 0.3339, 0.5371], ["N", 0.0, 0.5, 0.5227], ["N", 0.1667, 0.8333, 0.5227], ["N", 0.0, 0.0, 0.5227], ["N", 0.1667, 0.3333, 0.5227], ["N", 0.3333, 0.6667, 0.5227], ["N", 0.3333, 0.1667, 0.5227], ["N", 0.5, 0.5, 0.5227], ["N", 0.6667, 0.8333, 0.5227], ["N", 0.5, 0.0, 0.5227], ["N", 0.6667, 0.3333, 0.5227], ["N", 0.8333, 0.6667, 0.5227], ["N", 0.8333, 0.1667, 0.5227], ["Ga", 0.0, 0.5, 0.4815], ["Ga", 0.1667, 0.8333, 0.4815], ["Ga", 0.0, 0.0, 0.4815], ["Ga", 0.1667, 0.3333, 0.4815], ["Ga", 0.3333, 0.6667, 0.4815], ["Ga", 0.3333, 0.1667, 0.4815], ["Ga", 0.5, 0.5, 0.4815], ["Ga", 0.6667, 0.8333, 0.4815], ["Ga", 0.5, 0.0, 0.4815], ["Ga", 0.6667, 0.3333, 0.4815], ["Ga", 0.8333, 0.6667, 0.4815], ["Ga", 0.8333, 0.1667, 0.4815], ["N", 0.1667, 0.6667, 0.468], ["N", 0.3333, 1.0, 0.468], ["N", 0.1667, 0.1667, 0.468], ["N", 0.3333, 0.5, 0.468], ["N", 0.5, 0.8333, 0.468], ["N", 0.5, 0.3333, 0.468], ["N", 0.6667, 0.6667, 0.468], ["N", 0.8333, 1.0, 0.468], ["N", 0.6667, 0.1667, 0.468], ["N", 0.8333, 0.5, 0.468], ["N", 0.0, 0.8333, 0.468], ["N", 1.0, 0.3333, 0.468], ["Ga", 0.1667, 0.6667, 0.4268], ["Ga", 0.3333, 1.0, 0.4268], ["Ga", 0.1667, 0.1667, 0.4268], ["Ga", 0.3333, 0.5, 0.4268], ["Ga", 0.5, 0.8333, 0.4268], ["Ga", 0.5, 0.3333, 0.4268], ["Ga", 0.6667, 0.6667, 0.4268], ["Ga", 0.8333, 1.0, 0.4268], ["Ga", 0.6667, 0.1667, 0.4268], ["Ga", 0.8333, 0.5, 0.4268], ["Ga", 0.0, 0.8333, 0.4268], ["Ga", 1.0, 0.3333, 0.4268], ["N", 0.0, 0.5, 0.4133], ["N", 0.1667, 0.8333, 0.4133], ["N", 0.0, 0.0, 0.4133], ["N", 0.1667, 0.3333, 0.4133], ["N", 0.3333, 0.6667, 0.4133], ["N", 0.3333, 0.1667, 0.4133], ["N", 0.5, 0.5, 0.4133], ["N", 0.6667, 0.8333, 0.4133], ["N", 0.5, 0.0, 0.4133], ["N", 0.6667, 0.3333, 0.4133], ["N", 0.8333, 0.6667, 0.4133], ["N", 0.8333, 0.1667, 0.4133], ["Ga", 0.0, 0.5, 0.3721], ["Ga", 0.1667, 0.8333, 0.3721], ["Ga", 0.0, 0.0, 0.3721], ["Ga", 0.1667, 0.3333, 0.3721], ["Ga", 0.3333, 0.6667, 0.3721], ["Ga", 0.3333, 0.1667, 0.3721], ["Ga", 0.5, 0.5, 0.3721], ["Ga", 0.6667, 0.8333, 0.3721], ["Ga", 0.5, 0.0, 0.3721], ["Ga", 0.6667, 0.3333, 0.3721], ["Ga", 0.8333, 0.6667, 0.3721], ["Ga", 0.8333, 0.1667, 0.3721], ["N", 0.1667, 0.6667, 0.3586], ["N", 0.3333, 1.0, 0.3586], ["N", 0.1667, 0.1667, 0.3586], ["N", 0.3333, 0.5, 0.3586], ["N", 0.5, 0.8333, 0.3586], ["N", 0.5, 0.3333, 0.3586], ["N", 0.6667, 0.6667, 0.3586], ["N", 0.8333, 1.0, 0.3586], ["N", 0.6667, 0.1667, 0.3586], ["N", 0.8333, 0.5, 0.3586], ["N", 0.0, 0.8333, 0.3586], ["N", 1.0, 0.3333, 0.3586], ["H", 0.3333, 1.0, 0.3371], ["H", 0.1667, 0.1667, 0.3371], ["H", 0.3333, 0.5, 0.3371], ["H", 0.5, 0.8333, 0.3371], ["H", 0.6667, 0.6667, 0.3371], ["H", 0.6667, 0.1667, 0.3371], ["H", 0.8333, 0.5, 0.3371], ["H", 0.0, 0.8333, 0.3371], ["H", 1.0, 0.3333, 0.3371], ["Ga", 0.0035, 0.4998, 0.0004], ["Ga", 0.1638, 0.8302, 0.0072], ["Ga", 0.0003, 0.0003, 0.9983], ["Ga", 0.1675, 0.3342, 0.9991], ["Ga", 0.3367, 0.6664, 0.9987], ["Ga", 0.3344, 0.1674, 0.0089], ["Ga", 0.4985, 0.4987, 0.9977], ["Ga", 0.6677, 0.8336, 0.9994], ["Ga", 0.4973, 0.9954, 0.9964], ["Ga", 0.6666, 0.333, 0.0003], ["Ga", 0.8293, 0.6635, 0.9975], ["Ga", 0.8328, 0.1689, 0.9987], ["N", 0.1708, 0.6675, 0.014], ["N", 0.3329, 0.9981, 0.014], ["N", 0.1654, 0.1644, 0.014], ["N", 0.3335, 0.4991, 0.0133], ["N", 0.5008, 0.8348, 0.013], ["N", 0.5005, 0.3349, 0.0142], ["N", 0.6659, 0.6647, 0.0128], ["N", 0.836, 0.0023, 0.0128], ["N", 0.6626, 0.1627, 0.0126], ["N", 0.8355, 0.5014, 0.0135], ["N", 0.997, 0.8319, 0.013], ["N", 0.0003, 0.3319, 0.0136], ["Ga", 0.1676, 0.6643, 0.0553], ["Ga", 0.3355, 0.9993, 0.0561], ["Ga", 0.1638, 0.1666, 0.0553], ["Ga", 0.3338, 0.5, 0.0539], ["Ga", 0.5004, 0.8337, 0.0538], ["Ga", 0.503, 0.337, 0.0555], ["Ga", 0.6665, 0.6665, 0.0538], ["Ga", 0.8329, 0.0005, 0.0538], ["Ga", 0.6664, 0.1657, 0.0537], ["Ga", 0.834, 0.5009, 0.0542], ["Ga", 0.9967, 0.8328, 0.0548], ["Ga", 0.9994, 0.3325, 0.0543], ["N", 0.0, 0.5, 0.0682], ["N", 0.1667, 0.8333, 0.0682], ["N", 0.0, 0.0, 0.0682], ["N", 0.1667, 0.3333, 0.0682], ["N", 0.3333, 0.6667, 0.0682], ["N", 0.3333, 0.1667, 0.0682], ["N", 0.5, 0.5, 0.0682], ["N", 0.6667, 0.8333, 0.0682], ["N", 0.5, 0.0, 0.0682], ["N", 0.6667, 0.3333, 0.0682], ["N", 0.8333, 0.6667, 0.0682], ["N", 0.8333, 0.1667, 0.0682], ["Ga", 0.0, 0.5, 0.1094], ["Ga", 0.1667, 0.8333, 0.1094], ["Ga", 0.0, 0.0, 0.1094], ["Ga", 0.1667, 0.3333, 0.1094], ["Ga", 0.3333, 0.6667, 0.1094], ["Ga", 0.3333, 0.1667, 0.1094], ["Ga", 0.5, 0.5, 0.1094], ["Ga", 0.6667, 0.8333, 0.1094], ["Ga", 0.5, 0.0, 0.1094], ["Ga", 0.6667, 0.3333, 0.1094], ["Ga", 0.8333, 0.6667, 0.1094], ["Ga", 0.8333, 0.1667, 0.1094], ["N", 0.1667, 0.6667, 0.1229], ["N", 0.3333, 1.0, 0.1229], ["N", 0.1667, 0.1667, 0.1229], ["N", 0.3333, 0.5, 0.1229], ["N", 0.5, 0.8333, 0.1229], ["N", 0.5, 0.3333, 0.1229], ["N", 0.6667, 0.6667, 0.1229], ["N", 0.8333, 1.0, 0.1229], ["N", 0.6667, 0.1667, 0.1229], ["N", 0.8333, 0.5, 0.1229], ["N", 0.0, 0.8333, 0.1229], ["N", 1.0, 0.3333, 0.1229], ["Ga", 0.1667, 0.6667, 0.1641], ["Ga", 0.3333, 1.0, 0.1641], ["Ga", 0.1667, 0.1667, 0.1641], ["Ga", 0.3333, 0.5, 0.1641], ["Ga", 0.5, 0.8333, 0.1641], ["Ga", 0.5, 0.3333, 0.1641], ["Ga", 0.6667, 0.6667, 0.1641], ["Ga", 0.8333, 1.0, 0.1641], ["Ga", 0.6667, 0.1667, 0.1641], ["Ga", 0.8333, 0.5, 0.1641], ["Ga", 0.0, 0.8333, 0.1641], ["Ga", 1.0, 0.3333, 0.1641], ["N", 0.0, 0.5, 0.1776], ["N", 0.1667, 0.8333, 0.1776], ["N", 0.0, 0.0, 0.1776], ["N", 0.1667, 0.3333, 0.1776], ["N", 0.3333, 0.6667, 0.1776], ["N", 0.3333, 0.1667, 0.1776], ["N", 0.5, 0.5, 0.1776], ["N", 0.6667, 0.8333, 0.1776], ["N", 0.5, 0.0, 0.1776], ["N", 0.6667, 0.3333, 0.1776], ["N", 0.8333, 0.6667, 0.1776], ["N", 0.8333, 0.1667, 0.1776], ["Ga", 0.0, 0.5, 0.2188], ["Ga", 0.1667, 0.8333, 0.2188], ["Ga", 0.0, 0.0, 0.2188], ["Ga", 0.1667, 0.3333, 0.2188], ["Ga", 0.3333, 0.6667, 0.2188], ["Ga", 0.3333, 0.1667, 0.2188], ["Ga", 0.5, 0.5, 0.2188], ["Ga", 0.6667, 0.8333, 0.2188], ["Ga", 0.5, 0.0, 0.2188], ["Ga", 0.6667, 0.3333, 0.2188], ["Ga", 0.8333, 0.6667, 0.2188], ["Ga", 0.8333, 0.1667, 0.2188], ["N", 0.1667, 0.6667, 0.2323], ["N", 0.3333, 1.0, 0.2323], ["N", 0.1667, 0.1667, 0.2323], ["N", 0.3333, 0.5, 0.2323], ["N", 0.5, 0.8333, 0.2323], ["N", 0.5, 0.3333, 0.2323], ["N", 0.6667, 0.6667, 0.2323], ["N", 0.8333, 1.0, 0.2323], ["N", 0.6667, 0.1667, 0.2323], ["N", 0.8333, 0.5, 0.2323], ["N", 0.0, 0.8333, 0.2323], ["N", 1.0, 0.3333, 0.2323], ["H", 0.3333, 1.0, 0.2537], ["H", 0.1667, 0.1667, 0.2537], ["H", 0.3333, 0.5, 0.2537], ["H", 0.5, 0.8333, 0.2537], ["H", 0.6667, 0.6667, 0.2537], ["H", 0.6667, 0.1667, 0.2537], ["H", 0.8333, 0.5, 0.2537], ["H", 0.0, 0.8333, 0.2537], ["H", 1.0, 0.3333, 0.2537], ["Zn", 0.129, 0.6639, 0.8226], ["O", 0.3375, 0.1881, 0.6302], ["O", 0.8024, 0.4523, 0.843], ["La", 0.3332, 0.1981, 0.8081], ["O", 0.5328, 0.6748, 0.8364], ["La", 0.2401, 0.1819, 0.9341], ["Zn", 0.4538, 0.986, 0.8599], ["O", 0.4572, 0.2307, 0.9145], ["La", 0.6465, 0.8629, 0.8761], ["O", 0.3398, 0.0682, 0.8526], ["O", 0.1771, 0.5539, 0.9026], ["O", 0.8018, 0.6497, 0.8892], ["La", 0.7321, 0.616, 0.8418], ["O", 0.8267, 0.1699, 0.9596], ["La", 0.3553, 0.0019, 0.7102], ["O", 0.0226, 0.5116, 0.9624], ["La", 0.6133, 0.4846, 0.9167], ["O", 0.3455, 0.6696, 0.9607], ["La", 0.9731, 0.5506, 0.8796], ["Zn", 0.4927, 0.1684, 0.6447], ["La", 0.4169, 0.6811, 0.7065], ["O", 0.1461, 0.9926, 0.6849], ["O", 0.6647, 0.3471, 0.9627], ["O", 0.6555, 0.3292, 0.6289], ["O", 0.4272, 0.4687, 0.6842], ["O", 0.9386, 0.2953, 0.7553], ["O", 0.9428, 0.2958, 0.8779], ["La", 0.7907, 0.6982, 0.7388], ["O", 0.5719, 0.9657, 0.8297], ["O", 0.4947, 0.4922, 0.9595], ["O", 0.4578, 0.9919, 0.9591], ["O", 0.0094, 0.9957, 0.6288], ["O", 0.4925, 0.0067, 0.6285], ["Zn", 0.4173, 0.2339, 0.8749], ["La", 0.7488, 0.222, 0.844], ["La", 0.498, 0.6335, 0.7852], ["O", 0.5182, 0.5084, 0.6292], ["O", 0.9477, 0.9517, 0.7363], ["O", 0.9102, 0.1742, 0.8215], ["La", 0.6321, 0.1686, 0.9298], ["O", 0.8309, 0.1731, 0.6307], ["Zn", 0.0672, 0.0932, 0.702], ["O", 0.3221, 0.1039, 0.7526], ["O", 0.3904, 0.7966, 0.8738], ["O", 0.1752, 0.3392, 0.6312], ["La", 0.6739, 0.4715, 0.6637], ["La", 0.4234, 0.3658, 0.7321], ["O", 0.3746, 0.8337, 0.7383], ["La", 0.3328, 0.503, 0.8705], ["Zn", 0.5085, 0.6677, 0.946], ["La", 0.665, 0.0107, 0.661], ["O", 0.01, 0.0, 0.9597], ["O", 0.6192, 0.2245, 0.7983], ["La", 0.0232, 0.1397, 0.8679], ["La", 0.3042, 0.7696, 0.9212], ["O", 0.3039, 0.8011, 0.8005], ["O", 0.652, 0.8089, 0.686], ["La", 0.1698, 0.6748, 0.7601], ["Zn", 0.8299, 0.0066, 0.9461], ["O", 0.4205, 0.8729, 0.6803], ["La", 0.8135, 0.0791, 0.7339], ["Zn", 0.9963, 0.6689, 0.6458], ["O", 0.5253, 0.6584, 0.9056], ["Zn", 0.9601, 0.5469, 0.7046], ["Zn", 0.1571, 0.9036, 0.8702], ["La", 0.9378, 0.8302, 0.9199], ["O", 0.8237, 0.3692, 0.6858], ["O", 0.2593, 0.5235, 0.7596], ["Zn", 0.3413, 0.3717, 0.6495], ["O", 0.8287, 0.6678, 0.6299], ["O", 0.675, 0.8359, 0.961], ["O", 0.1985, 0.3028, 0.9027], ["O", 0.8988, 0.6646, 0.6825], ["Zn", 0.1807, 0.0216, 0.6451], ["O", 0.5454, 0.6167, 0.7381], ["La", 0.5136, 0.9963, 0.7802], ["O", 0.1306, 0.5245, 0.7033], ["O", 0.4161, 0.3966, 0.7831], ["Zn", 0.5252, 0.6755, 0.643], ["O", 0.8468, 0.9883, 0.9066], ["O", 0.0086, 0.5158, 0.6308], ["O", 0.1636, 0.3071, 0.9618], ["O", 0.6166, 0.0757, 0.8851], ["O", 0.6779, 0.9246, 0.7709], ["O", 0.5177, 0.4286, 0.8685], ["O", 0.3583, 0.6764, 0.6308], ["O", 0.2282, 0.5588, 0.8325], ["Zn", 0.1325, 0.0745, 0.7538], ["Zn", 0.8531, 0.4975, 0.95], ["La", 0.0394, 0.3578, 0.9282], ["La", 0.0061, 0.3447, 0.6604], ["O", 0.0532, 0.746, 0.8464], ["O", 0.8019, 0.4087, 0.9137], ["O", 0.1695, 0.8377, 0.6312], ["O", 0.9544, 0.6222, 0.7416], ["O", 0.2277, 0.2904, 0.8388], ["La", 0.1143, 0.3577, 0.8013], ["La", 0.8577, 0.9529, 0.8023], ["La", 0.87, 0.8574, 0.6634], ["O", 0.8404, 0.6621, 0.9589], ["O", 0.1668, 0.2468, 0.7273], ["O", 0.9057, 0.1011, 0.6856], ["O", 0.664, 0.4292, 0.7328], ["O", 0.6222, 0.1153, 0.733], ["O", 0.1272, 0.0259, 0.8952], ["La", 0.7991, 0.3973, 0.7723], ["O", 0.102, 0.1065, 0.7921], ["O", 0.111, 0.7758, 0.9076], ["Zn", 0.3307, 0.8252, 0.6444], ["O", 0.6819, 0.8491, 0.6293], ["Zn", 0.4014, 0.7592, 0.8324], ["Zn", 0.67, 0.278, 0.7113], ["Zn", 0.1146, 0.3909, 0.7326], ["O", 0.5062, 0.2138, 0.6849], ["O", 0.7456, 0.6906, 0.7881], ["O", 0.8396, 0.8905, 0.8479], ["O", 0.0135, 0.5163, 0.7952]]}, "definitions": "The barrier for holes is the channel's valence edge less the insulator's, and that for electrons is the insulator's conduction edge less the channel's. By our own rule, the glass's valence edge passes over one filled level for every 20 anions, which in oxides usually puts it 0.2 to 0.7 eV under the highest, and with nitrogen can put it further. Its conduction edge passes over up to as many empty levels that are spread over fewer than ten atoms.", "notes_on_the_results": {"known_limit": "Against 12 measured cases on GaN and SiC, ten of this method's conduction edges were within about 0.8 eV, as often high as low. MgO's was about 3 eV too low, and that of an oxide of Al and Ti 1.5 eV too high. So a change in the barrier for electrons between insulators was no better than predicting none. "}, "run_times": ["r²SCAN and HSE06 on the channel's crystal (4 atoms): 11 s on 16 vCPUs (Intel Xeon).", "melt, quench and vibrations of the glass with PET-MAD, 6 runs (108 atoms): 960 to 1,277 s each on 4 vCPUs (Intel Xeon).", "r²SCAN relaxation of the glass in the DFT code, 6 runs (108 atoms): 142 to 634 s each on 16 vCPUs (AMD EPYC).", "levels of the glass in the DFT code, once with HSE06 and twice with dielectric-dependent PBE0, 6 runs (108 atoms): 348 to 656 s each on 16 vCPUs (AMD EPYC, Intel Xeon).", "melt and quench of the insulator on the channel with PET-MAD, 10 runs (285 atoms): 551 to 1,093 s each on 16 vCPUs (Intel Xeon).", "r²SCAN relaxation of the stack in the DFT code, 10 runs (375 atoms): 330 to 702 s each on 16 vCPUs (AMD EPYC, Intel Xeon)."]}